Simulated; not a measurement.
{"formula": "Mo2Te3Se", "space_group": "P3m1", "property": "Pockels effect", "method": {"name": "r²SCAN perturbation theory for χ⁽²⁾, the Raman tensors and the Born charges, and r²SCAN+rVV10 finite displacements for the vibrations at Γ, in a clamped cell at 0 K and at low optical frequency", "program": "The DFT code, with our own scripts for combining those by Veithen, Gonze and Ghosez's formula", "known_error": "In our tests on three crystals whose gaps in r²SCAN are under 1.5 eV, CdSe's r was 0.9 times the measured one, GaAs's 1.4 times, and CuCl's had the wrong sign."}, "notes": ["r is in Voigt's notation, with x along a and z along c. Symmetry gives the entries that aren't listed, and all change sign in the inverted crystal.", "Each largest value is over all polarisations of the light and directions of the field. The field's sense, which isn't given, is the one that makes r positive, and its parts' signs follow that.", "A field E changes the refractive index n by −n³rE/2.", "The values leave out spin–orbit coupling.", "The remaining notes are on the crystal's structure and ground state.", "Without spin–orbit coupling, a narrow gap in r²SCAN+rVV10 of a compound of Sb, Te, Hg or Tl can be too wide as well as too narrow."], "caution": "The crystal's structure or ground state is in some doubt; see the notes after the results.", "values": {"largest_r_pm_per_V": 2.72, "largest_n3r_pm_per_V": 65.3, "largest_n3r_over_the_permittivity_along_the_field_pm_per_V": 7.69, "of_the_largest_r": {"light_polarised": "along c", "field": "along c", "electrons_part_pm_per_V": 2.36, "ions_part_pm_per_V": 0.36, "clamped_permittivity_along_the_field": 8.49, "vibrations_that_give_most": [{"frequency_cm-1": 203, "part_pm_per_V": 0.3, "kinetic_energy": "51% on Te and 44% on Se"}, {"frequency_cm-1": 176, "part_pm_per_V": 0.11, "kinetic_energy": "100% on Te"}, {"frequency_cm-1": 318, "part_pm_per_V": -0.05, "kinetic_energy": "63% on Mo and 30% on Se"}]}, "r_pm_per_V": {"r33": 2.72, "r51": 0.16, "r13": 0.12, "r22": 0.11}, "electrons_parts_pm_per_V": {"r33": 2.36, "r51": 0.12, "r13": 0.05, "r22": 0.08}, "ions_parts_pm_per_V": {"r33": 0.36, "r51": 0.04, "r13": 0.07, "r22": 0.03}, "refractive_indices_for_light_polarised": {"across c": 4.299, "along c": 2.884}}, "structure": {"cell": {"a": 3.481, "c": 13.903}, "sites": [["Mo", "1a", 0, 0, 0], ["Mo", "1b", "1/3", "2/3", 0.4844], ["Te", "1a", 0, 0, 0.3535], ["Te", "1a", 0, 0, 0.6149], ["Te", "1b", "1/3", "2/3", 0.8683], ["Se", "1b", "1/3", "2/3", 0.114]], "relaxed_in": "r²SCAN+rVV10", "starting_structure": "a calculated one from the Materials Project"}, "ground_state": {"method": "r²SCAN+rVV10", "program": "dft", "energy_above_hull_meV_per_atom": 21, "magnetic_order": "none"}, "notes_on_the_results": {"notes": ["The electrons' response keeps r²SCAN's own gap, which is about 0.9 eV on its k-mesh, though a mesh can miss the band edges. The cell is clamped, as above its acoustic resonances, so the part that a piezoelectric strain adds is left out.", "The product n³r is largest for about the same light and field as r.", "The ratio of n³r to the clamped permittivity along the field is largest for about the same light and field as r.", "The remaining notes are on the crystal's structure and ground state.", "Learned potentials relaxed some other structures of this formula and put them higher, and DFT didn't calculate them, so one may still be lower."]}, "run_times": {"this_property": ["r²SCAN DFPT Raman tensors and χ⁽²⁾ with their ground state (6 atoms, 98 k-points, 432-point k-mesh for the density and further k-points of its own for the field's response): 2.1 min on 16 vCPUs (AMD EPYC).", "r²SCAN+rVV10 finite-difference Γ-point phonons with their ground state (6 atoms, 225 k-points): 35 s on 16 vCPUs (AMD EPYC).", "r²SCAN DFPT permittivity and Born charges with their ground state (6 atoms, 225 k-points, further k-points of its own for the field's response): 53 s on 4 vCPUs (Intel Xeon 6975P-C).", "Together these used 46 vCPU-minutes."]}}